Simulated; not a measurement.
{"material": "amorphous Ta₂O₅", "defect": "Re in place of Ta", "method": "These results are calculated by density functional theory, in the hybrid HSE06 unless a key names another functional. The film is modelled by 6 periodic cells, with no surface, which were chosen from 8 for a low energy and a wide gap. First the learned potential PET-MAD-S 1.6 quenched them from the melt at about 70 K/ps, with springs to keep hot anions from pairing. r²SCAN then aged each by keeping whichever of over 100 local disturbances lowered it, and r²SCAN+rVV10 relaxed it to zero stress. Plain r²SCAN then relaxed its atoms once more. Each site is a random Ta atom of a cell. The film only relaxes about the defect, and isn't melted or annealed with it, so an impurity that was there during growth may be bonded otherwise. Our plane-wave PAW DFT code relaxed each charge at fixed volume and spin, first in r²SCAN (500 eV) from distorted starts and from the neighbouring charges' structures, and then in HSE06 (450 eV) from the best of those, at Γ. Spin–orbit coupling and zero-point motion are left out. Charged cells have Kumagai and Oba's correction, and vertical levels that of Gake et al., both in our own code, with the film's dielectric constants from perturbation theory in r²SCAN, at Γ in one to three of its cells.", "known_error": "In our tests, mostly on vacancies, H and main-group guests in oxides and nitrides, a site's thermodynamic level in HSE06 moved by 0.05 eV in VASP at the same structures (root mean square), by 0.2 in a cell four times as large, and by 0.2 with 60% more starts, which moved a mean of six sites by 0.1. Most hardly moved, and a few by 1 eV or more. Those starts moved HSE06's vertical levels by 0.4 eV, and formation energies in both HSE06 and r²SCAN by 0.2, apart from two sites in Si₃N₄. Where we compared them, HSE06's gaps of such cells lay from about 1.5 eV under measured ones (SiO₂ and AlN) to about 1 over (Nb₂O₅), so whether a level near an edge is in a real film's gap isn't settled.", "check_against_measurements": "In HSE06, eleven vertical levels in amorphous oxides were 0.9 eV from measured absorption, photoemission and detrapping energies (root mean square), which misses our bar of 0.6, though an absorption also has the attraction that these leave out. The error in a change was 1.2 eV, against 2.1 for predicting none. HSE06's thermodynamic levels in two silicate glasses failed against redox potentials in melts: under 80% of pairs were in order, and changes were worse than predicting none. A melt compensates each charge and these cells don't, and the errors follow the defect's charge, by about 1 eV for each unit.", "definitions": "A level is the Fermi level at which two relaxed charges are equal in energy, whatever barrier lies between them. A vertical level keeps the atoms of its first charge, and has no attraction between electron and hole. Each method's edges are its own highest filled and lowest empty levels of the same cell with nothing added. They can be tail states, and they and the film's own traps can lie on the miscoordinated atoms that a fast quench leaves. U is the level at which a charge gains an electron less that at which it loses one. It is given only at sites where every carrier is on or beside the defect, and the spin on the Re changes in both steps with no bond between anions made or broken, so its mean needn't be the difference of the mean levels. A carrier counts as spread if under about half of it lies in a sphere of 15 atoms' volume. So small a cell can't hold a shallow, hydrogen-like state. A state with no unpaired electron is spin-restricted. Each method has its own state of each charge, which is the lowest that it found, except that one with a spread carrier has to be 0.7 eV lower to count, and one with a carrier trapped elsewhere 0.5 eV. Charges that weren't tried can be lower, as the film itself can trap further carriers. A bond is any contact within 0.45 Å of the covalent radii's sum that no third atom bridges at over 80°. Formation energies have the Fermi level at the method's own valence edge, and exchange atoms with hcp Re and bcc Ta. They leave out what the glass itself gained, where undoing the defect shows a gain. If the Re held all the change, its formal valence would be the charge plus 5. An atom's spin or share is that in its Voronoi cell.", "charges_tried": ["+2", "+1", "0", "−1", "−2"], "site": "5 of 6", "place_angstrom": [10.18, 5.46, 3.55], "bonds_of_the_Ta_that_was_there_in_r2scan": "O at 1.92, O at 1.95, O at 1.96, O at 2.04, O at 2.05, O at 2.11, O at 2.27 Å", "the_host_cells_atoms_by_number_of_bonds_in_r2scan": {"O": {"2": 46, "3": 28, "4": 1}, "Ta": {"5": 4, "6": 22, "7": 4}}, "structure_before_relaxing_made_from_the_r2scan_host": {"lattice_angstrom": [[11.188, -0.169, 0.145], [-0.169, 11.082, -0.002], [0.145, -0.003, 11.201]], "positions_angstrom": {"O1": [6.1, 0.51, 3.44], "O2": [3.11, 2.19, 7.35], "O3": [4.38, 4.87, 0.02], "O4": [6.13, 5.09, 5.58], "O5": [0.82, 10.47, 2.0], "O6": [4.6, 9.61, 4.82], "O7": [9.09, 10.78, 1.97], "O8": [0.57, 0.98, 8.39], "O9": [0.73, 4.13, 7.54], "O10": [9.71, 7.68, 3.4], "O11": [3.5, 2.63, 1.59], "O12": [9.59, 8.35, 9.29], "O13": [4.01, 9.97, 1.25], "O14": [8.76, 10.92, 9.41], "O15": [4.6, 9.09, 10.07], "O16": [3.33, 5.51, 2.93], "O17": [3.1, 0.1, 9.02], "O18": [5.71, 1.5, 1.23], "O19": [4.59, 2.23, 10.13], "O20": [6.05, 4.83, 8.09], "O21": [6.39, 0.8, 9.21], "O22": [9.71, 0.14, 6.88], "O23": [9.81, 6.3, 5.38], "O24": [10.11, 3.0, 6.06], "O25": [3.86, 6.84, 5.2], "O26": [0.37, 4.98, 4.87], "O27": [10.15, 3.55, 3.37], "O28": [6.95, 10.17, 12.5], "O29": [2.79, 3.98, 9.33], "O30": [-0.03, 6.55, 7.56], "O31": [8.14, 2.35, 8.05], "O32": [9.14, 8.61, 0.85], "O33": [0.93, 9.66, 8.52], "O34": [7.57, 3.11, 5.21], "O35": [7.09, 9.66, 7.77], "O36": [0.01, 6.6, 10.35], "O37": [0.49, 1.55, 3.14], "O38": [0.89, 6.17, 2.88], "O39": [8.79, 1.08, 3.94], "O40": [1.52, 7.44, 5.15], "O41": [5.89, 5.18, 2.36], "O42": [2.36, 9.25, 3.44], "O43": [8.45, 7.59, 7.0], "O44": [1.82, 1.86, 10.88], "O45": [2.09, 7.64, 9.39], "O46": [1.74, 10.23, 5.74], "O47": [2.69, 7.3, 1.06], "O48": [7.92, 6.28, 9.79], "O49": [4.79, 10.83, 7.16], "O50": [7.19, 0.45, 6.14], "O51": [6.9, 3.79, 10.48], "O52": [0.43, 8.21, 1.3], "O53": [1.65, 4.66, 0.56], "O54": [2.71, 4.32, 5.5], "O55": [5.72, 6.98, 11.16], "O56": [10.16, 5.57, 1.59], "O57": [7.99, 1.14, 0.3], "O58": [3.09, 0.8, 3.71], "O59": [7.5, 2.82, 2.52], "O60": [0.53, 1.07, 5.44], "O61": [8.24, 5.35, 3.58], "O62": [7.25, 9.03, 10.39], "O63": [5.06, 3.07, 3.88], "O64": [3.33, 8.65, 7.23], "O65": [7.87, 9.23, 5.02], "O66": [10.68, -0.37, -0.19], "O67": [5.18, 7.85, 2.11], "O68": [5.91, 7.12, 8.54], "O69": [3.61, 5.64, 7.52], "O70": [5.64, 2.48, 7.24], "O71": [10.62, 9.77, 4.23], "O72": [2.04, 9.85, 10.88], "O73": [10.64, 8.9, 6.71], "O74": [8.71, 4.79, 7.34], "O75": [5.92, 7.94, 6.22], "Ta76": [8.67, 10.23, 11.2], "Ta77": [4.54, 1.67, 2.87], "Ta78": [6.48, 2.0, 10.72], "Ta79": [6.83, 4.14, 3.71], "Ta80": [2.9, 3.38, -0.1], "Ta81": [3.0, 8.69, 5.35], "Ta82": [2.57, 3.99, 7.44], "Ta83": [1.21, 0.3, 10.06], "Ta84": [7.77, 7.99, 8.67], "Ta85": [0.65, 6.26, 0.85], "Ta86": [8.11, 0.46, 7.83], "Ta87": [3.06, 9.19, 9.05], "Ta88": [5.53, 8.94, 0.55], "Ta89": [11.35, 10.69, 7.07], "Ta90": [5.21, 6.3, 6.72], "Ta91": [6.24, 5.57, 9.9], "Ta92": [4.51, 6.12, 1.58], "Ta93": [7.18, 3.6, 6.96], "Ta94": [10.26, 9.18, 2.29], "Ta95": [4.57, 1.22, 8.19], "Ta96": [10.3, 2.02, 4.45], "Ta97": [7.61, 0.88, 2.38], "Ta98": [10.47, 4.8, 6.7], "Ta99": [0.14, 7.77, 8.89], "Ta100": [9.44, 8.26, 5.37], "Ta101": [1.36, 0.01, 3.9], "Ta102": [2.2, 5.79, 4.43], "Ta103": [6.16, 9.85, 5.91], "Ta104": [2.3, 9.15, 1.49], "Re105": [10.18, 5.46, 3.55]}}, "gap_in_hse06_ev": 4.89, "gap_in_r2scan_ev": 3.77, "levels": [{"charges": "+2/+1", "above_valence_edge_in_hse06_ev": 2.67, "below_conduction_edge_in_hse06_ev": 2.22, "above_valence_edge_in_r2scan_ev": 2.09}, {"charges": "+1/0", "above_valence_edge_in_hse06_ev": 2.45, "below_conduction_edge_in_hse06_ev": 2.43, "above_valence_edge_in_r2scan_ev": 1.86}, {"charges": "0/−1", "above_valence_edge_in_hse06_ev": 3.52, "below_conduction_edge_in_hse06_ev": 1.37, "above_valence_edge_in_r2scan_ev": 2.88}, {"charges": "−1/−2", "above_valence_edge_in_hse06_ev": 4.17, "below_conduction_edge_in_hse06_ev": 0.72, "above_valence_edge_in_r2scan_ev": 3.32}, {"charges": "+2/0", "above_valence_edge_in_hse06_ev": 2.56, "below_conduction_edge_in_hse06_ev": 2.33, "above_valence_edge_in_r2scan_ev": 1.97}], "vertical_levels": [{"from_charge": "+2", "to_charge": "+1", "above_valence_edge_in_hse06_ev": 4.0, "below_conduction_edge_in_hse06_ev": 0.89}, {"from_charge": "+1", "to_charge": "+2", "above_valence_edge_in_hse06_ev": 1.04, "below_conduction_edge_in_hse06_ev": 3.85}, {"from_charge": "+1", "to_charge": "0", "above_valence_edge_in_hse06_ev": 3.62, "below_conduction_edge_in_hse06_ev": 1.27}, {"from_charge": "0", "to_charge": "+1", "above_valence_edge_in_hse06_ev": 1.46, "below_conduction_edge_in_hse06_ev": 3.43}, {"from_charge": "0", "to_charge": "−1", "above_valence_edge_in_hse06_ev": 4.62, "below_conduction_edge_in_hse06_ev": 0.27}, {"from_charge": "−1", "to_charge": "0", "above_valence_edge_in_hse06_ev": 1.98, "below_conduction_edge_in_hse06_ev": 2.91}, {"from_charge": "−2", "to_charge": "−1", "above_valence_edge_in_hse06_ev": 2.75, "below_conduction_edge_in_hse06_ev": 2.14}], "u_by_charge_in_hse06_ev": {"+1": -0.21, "0": 1.07, "−1": 0.65}, "states_in_hse06": [{"charge": "+2", "unpaired_electrons": 0, "lowest_of_the_charges_tried_at_fermi_levels": "below 2.56 eV", "formation_energy_in_r2scan_ev": 1.73, "correction_included_in_hse06_ev": 0.15, "bonds_of_the_added_Re": "O at 1.66, O at 1.75, O at 1.77, O at 1.92, O at 1.98 Å", "other_minima": [{"uncorrected_energy_over_this_in_hse06_ev": 0.19, "unpaired_electrons": 0}], "unpaired_electrons_tried_in_either_method": [0], "starts": {"HSE06": 2, "r²SCAN": 9}, "largest_force_ev_per_angstrom": 0.027, "relaxed_positions_of_atoms_that_moved_over_0.15_angstrom": {"O3": [4.53, 4.87, 0.07], "O4": [6.3, 5.17, 5.53], "O5": [0.85, 10.51, 2.2], "O6": [4.49, 9.81, 4.85], "O8": [0.54, 0.83, 8.45], "O9": [0.7, 4.07, 7.24], "O10": [9.42, 7.96, 3.38], "O12": [9.51, 8.2, 9.21], "O14": [8.85, 10.82, 9.34], "O16": [3.53, 5.5, 2.85], "O22": [9.76, 0.28, 6.74], "O23": [9.91, 6.49, 5.47], "O24": [10.09, 3.04, 5.62], "O25": [3.95, 6.7, 5.11], "O26": [0.3, 4.97, 4.49], "O27": [10.68, 3.33, 2.41], "O29": [2.84, 3.96, 9.19], "O32": [9.31, 8.72, 0.74], "O33": [0.87, 9.46, 8.62], "O36": [-0.17, 6.42, 10.33], "O37": [0.3, 1.41, 3.53], "O38": [1.05, 5.94, 2.59], "O40": [1.69, 7.35, 5.07], "O41": [6.26, 5.39, 2.45], "O43": [8.14, 7.5, 6.93], "O44": [1.82, 2.02, 10.85], "O45": [1.87, 7.6, 9.96], "O46": [1.74, 9.98, 5.87], "O47": [2.82, 7.43, 1.12], "O52": [0.5, 8.26, 1.43], "O53": [1.81, 4.86, 0.34], "O54": [2.64, 4.3, 5.36], "O56": [10.3, 5.77, 1.5], "O60": [0.8, 0.94, 5.75], "O61": [8.84, 4.92, 3.62], "O63": [5.16, 3.19, 3.72], "O64": [3.08, 8.47, 7.49], "O65": [7.62, 9.16, 5.05], "O66": [10.66, -0.16, -0.11], "O69": [3.71, 5.47, 7.36], "O71": [10.55, 9.86, 4.39], "O72": [2.02, 9.98, 11.02], "O73": [10.39, 8.91, 6.8], "O74": [8.8, 4.69, 7.21], "O75": [5.31, 8.15, 6.38], "Ta80": [2.98, 3.46, -0.21], "Ta81": [3.25, 8.52, 5.56], "Ta82": [2.53, 3.89, 7.29], "Ta83": [1.21, 0.41, 10.16], "Ta85": [0.99, 6.55, 0.54], "Ta87": [2.92, 9.13, 9.26], "Ta89": [11.42, 10.46, 7.19], "Ta92": [4.77, 6.16, 1.64], "Ta96": [10.17, 1.33, 5.01], "Ta98": [10.45, 4.9, 6.45], "Ta99": [0.02, 7.62, 8.91], "Ta101": [1.48, -0.07, 4.1], "Ta102": [2.26, 5.76, 4.26], "Ta104": [2.35, 9.25, 1.65], "Re105": [10.49, 4.87, 2.99]}}, {"charge": "+1", "unpaired_electrons": 1, "carriers": "on or beside the defect", "formation_energy_in_r2scan_ev": 3.81, "correction_included_in_hse06_ev": 0.07, "bonds_of_the_added_Re": "O at 1.78, O at 1.85, O at 1.85, O at 2.02, O at 2.04, O at 2.06, O at 2.25 Å", "atoms_with_most_spin": [{"atom": "Re105", "spin": 0.7}], "other_minima": [{"uncorrected_energy_over_this_in_hse06_ev": 0.1, "unpaired_electrons": 1}], "unpaired_electrons_tried_in_either_method": [1], "starts": {"HSE06": 2, "r²SCAN": 8}, "largest_force_ev_per_angstrom": 0.024, "relaxed_positions_of_atoms_that_moved_over_0.15_angstrom": {"O56": [10.18, 5.76, 1.77], "Ta85": [0.85, 6.31, 0.88]}}, {"charge": "0", "unpaired_electrons": 2, "carriers": "on or beside the defect", "lowest_of_the_charges_tried_at_fermi_levels": "above 2.56 eV and below 3.52 eV", "formation_energy_in_r2scan_ev": 5.67, "bonds_of_the_added_Re": "O at 1.93, O at 1.93, O at 1.94, O at 2.02, O at 2.03, O at 2.03, O at 2.13 Å", "atoms_with_most_spin": [{"atom": "Re105", "spin": 1.41}], "unpaired_electrons_tried_in_either_method": [0, 2], "starts": {"HSE06": 1, "r²SCAN": 12}, "largest_force_ev_per_angstrom": 0.024}, {"charge": "−1", "unpaired_electrons": 3, "carriers": "on or beside the defect", "lowest_of_the_charges_tried_at_fermi_levels": "above 3.52 eV and below 4.17 eV", "formation_energy_in_r2scan_ev": 8.55, "correction_included_in_hse06_ev": 0.06, "bonds_of_the_added_Re": "O at 1.92, O at 1.96, O at 1.97, O at 2.05, O at 2.06, O at 2.07 Å", "atoms_with_most_spin": [{"atom": "Re105", "spin": 2.16}, {"atom": "O56", "spin": 0.13, "from_the_added_atom_angstrom": 2.0, "bonds": "Ta at 1.84, Re at 1.96 Å"}, {"atom": "O61", "spin": 0.12, "from_the_added_atom_angstrom": 1.9, "bonds": "Ta at 1.83, Re at 1.92 Å"}], "other_minima": [{"uncorrected_energy_over_this_in_hse06_ev": 0.28, "unpaired_electrons": 1}], "unpaired_electrons_tried_in_either_method": [1, 3], "starts": {"HSE06": 2, "r²SCAN": 13}, "largest_force_ev_per_angstrom": 0.024, "relaxed_positions_of_atoms_that_moved_over_0.15_angstrom": {"O26": [0.59, 4.92, 5.08], "O27": [10.13, 3.72, 3.46], "O38": [0.8, 6.04, 2.91], "O54": [2.92, 4.37, 5.54], "O56": [10.11, 5.47, 1.46], "O61": [8.08, 5.42, 3.62], "Ta96": [10.32, 2.17, 4.39], "Re105": [9.97, 5.68, 3.4]}}, {"charge": "−2", "unpaired_electrons": 2, "carriers": "on or beside the defect", "lowest_of_the_charges_tried_at_fermi_levels": "above 4.17 eV", "formation_energy_in_r2scan_ev": 11.87, "correction_included_in_hse06_ev": 0.23, "bonds_of_the_added_Re": "O at 1.95, O at 1.98, O at 2.02, O at 2.06, O at 2.09, O at 2.11 Å", "atoms_with_most_spin": [{"atom": "Re105", "spin": 1.54}], "other_minima": [{"uncorrected_energy_over_this_in_hse06_ev": 0.4, "unpaired_electrons": 0}, {"uncorrected_energy_over_this_in_hse06_ev": 0.62, "unpaired_electrons": 4, "carriers": "some trapped elsewhere in the film"}], "unpaired_electrons_tried_in_either_method": [0, 2, 4], "starts": {"HSE06": 3, "r²SCAN": 13}, "largest_force_ev_per_angstrom": 0.037, "relaxed_positions_of_atoms_that_moved_over_0.15_angstrom": {"O26": [0.63, 4.88, 5.1], "O27": [10.17, 3.7, 3.47], "O36": [-0.06, 6.73, 10.44], "O38": [0.88, 5.92, 2.93], "O47": [2.9, 7.41, 1.08], "O52": [0.46, 8.11, 1.45], "O54": [2.95, 4.36, 5.57], "O56": [9.86, 5.15, 1.36], "O61": [8.11, 5.41, 3.61], "O67": [5.35, 7.84, 2.08], "Ta85": [0.31, 6.11, 1.03], "Ta96": [10.33, 2.16, 4.4], "Re105": [10.02, 5.67, 3.3]}}]}